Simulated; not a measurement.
{"formula": "CsBaVTe4", "space_group": "P2_1/m", "property": "electric field gradients and quadrupole couplings", "method": {"name": "r²SCAN+rVV10", "program": "dft", "known_error": "In our tests on 74 crystals, 83 quadrupole couplings of various elements lay typically 10% from the measured ones, and within 25% four times in five, though small ones can be far off."}, "notes": ["The gradients are for atoms at rest. Vzz is the tensor's principal value of largest size. A coupling is the size of eQVzz/h, for the isotope's tabulated quadrupole moment Q (Stone, IAEA, INDC(NDS)-0833, 2021). A site's number counts its element's sites in the structure's order.", "Spin–orbit coupling is left out, which can move the gradients at and beside Te. In our tests it moved some heavy elements' by next to nothing, and Bi's in Bi₂Se₃ by over half.", "The remaining notes are on the crystal's structure and ground state.", "Without spin–orbit coupling, a narrow gap in r²SCAN+rVV10 of a compound of Sb, Te, Hg or Tl can be too wide as well as too narrow."], "values": {"sites": {"Cs": {"Vzz_1e21_V_per_m2": 2.92, "asymmetry": 0.55, "isotope": "133Cs", "quadrupole_coupling_size_MHz": 0.242, "highest_NQR_line_MHz": 0.05}, "Ba": {"Vzz_1e21_V_per_m2": 6.16, "asymmetry": 0.44, "isotope": "137Ba", "quadrupole_coupling_size_MHz": 35.2, "highest_NQR_line_MHz": 18.2}, "V": {"Vzz_1e21_V_per_m2": -1.57, "asymmetry": 0.11, "Vzz_axis": "along a", "isotope": "51V", "quadrupole_coupling_size_MHz": 1.98, "highest_NQR_line_MHz": 0.424}, "Te1": {"Vzz_1e21_V_per_m2": 4.18, "asymmetry": 0.2}, "Te2": {"Vzz_1e21_V_per_m2": 8.35, "asymmetry": 0.42}, "Te3": {"Vzz_1e21_V_per_m2": 5.44, "asymmetry": 0.46}}}, "structure": {"cell": {"a": 7.117, "b": 7.575, "c": 10.64, "beta": 108.09}, "sites": [["Cs", "2e", 0.2311, 0.25, 0.4054], ["Ba", "2e", 0.6821, 0.25, 0.9724], ["V", "2e", 0.1259, 0.25, 0.7931], ["Te", "2e", 0.1923, 0.25, 0.0398], ["Te", "2e", 0.7706, 0.25, 0.6657], ["Te", "4f", 0.2925, 0.5093, 0.7325]], "relaxed_in": "r²SCAN+rVV10", "starting_structure": "a calculated one from the Alexandria database"}, "ground_state": {"method": "r²SCAN+rVV10", "program": "dft", "energy_above_hull_meV_per_atom": 65, "magnetic_order": "none"}, "notes_on_the_results": {"notes": ["By Löwdin's projections, V's d orbitals hold 3.82 electrons, and dxy + dx²−y² − (dxz + dyz)/2 − dz² is −0.09, with z along the axis of Vzz. These counts move charge from anions to cations, so they compare only between sites with like neighbours, and to about 0.03 electron. A positive imbalance makes Vzz more positive, but uneven p orbitals, which aren't counted, often outweigh it."]}, "run_times": {"this_property": ["r²SCAN+rVV10 single point with electric field gradients (14 atoms, 72 k-points): 32 s on 16 vCPUs (Intel Xeon).", "r²SCAN+rVV10 single point (14 atoms, 72 k-points): 32 s on 16 vCPUs (Intel Xeon).", "Together these used 17 vCPU-minutes."]}}